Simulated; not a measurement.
{"formula": "MgCd3O4", "space_group": "Pmmm", "property": "point defect", "of": {"defect": "Al on Mg's site"}, "method": {"name": "HSE06 supercell at one k-point, with the atoms held where r²SCAN left them after a search in PBEsol, and corrected for its size", "program": "VASP 6.6.1, with our DFT code for the band gap and the permittivities, and pydefect 0.10.1 for the correction"}, "notes": ["Charges from +1 to −1 were calculated, in a supercell of 80 atoms whose images lie 10.3 Å apart. There, at one mean-value k-point, away from Γ, VASP relaxed ten defect structures with PBEsol, and then, with r²SCAN, the best at each charge that the defect held. A relaxation stops, often at its first step in the second functional, once it is predicted to gain under 4 meV more in the first or 8 meV in the second, and that gain is counted. One that runs out of steps may have up to 50 meV left. The size correction (after Kumagai and Oba) uses a static permittivity of 17 to 71 by axis.", "Only the nearest neighbours are listed, so longer bonds may be left out.", "A shallow level's depth isn't the hybrid's own, since the model takes its mass and permittivity from the study in r²SCAN.", "The remaining notes are on the crystal's structure and ground state.", "The gap of an oxide of Zn, Cd, In or tetravalent Sn in r²SCAN is often half the real one."], "caution": "Some of these results are doubtful; see the notes after them.", "structure": {"cell": {"a": 3.233, "b": 4.614, "c": 6.56}, "sites": [["Mg", "1a", 0, 0, 0], ["Cd", "1c", 0, 0, 0.5], ["Cd", "2t", 0.5, 0.5, 0.2448], ["O", "1e", 0, 0.5, 0], ["O", "1g", 0, 0.5, 0.5], ["O", "2s", 0.5, 0, 0.2247]], "relaxed_in": "r²SCAN", "starting_structure": "a calculated one from the Open Quantum Materials Database"}, "values": {"host_band_gap_eV": 1.29, "stable_charges": [1, 0], "further_charges_may_be_stable": true, "transition_levels": [{"charges": "+1/0", "above_valence_band_eV": 1.29, "below_conduction_band_eV": 0.0, "kind": "shallow donor"}]}, "ground_state": {"method": "r²SCAN", "program": "our DFT code", "energy_above_hull_meV_per_atom": 66, "magnetic_order": "none"}, "notes_on_the_results": {"notes": ["VASP then ran HSE06 on two of the defect's structures and on the perfect cell, with the atoms held. Those are the states that were stable in r²SCAN or might become so, and the hybrid hasn't tested any other charge. The valence-band top is the perfect cell's highest level, moved by r²SCAN's step from its k-point to the true top, and the gap of 1.3 eV is HSE06's by our DFT code.", "As the Fermi level rises through the gap, the defect's charge goes from +1 to 0. (+1/0) is shallow: no deeper state of its electron was found, and a hydrogen-like model with a calculated band mass of 0.19 free-electron masses binds it by under 0.01 eV. No negative state was found to be stable in the gap.", "Counting from the valence-band top, the study from r²SCAN's energies, in the same gap, has (+1/0) shallow, under 0.01 eV from the conduction-band bottom by a hydrogen-like model.", "At a charge of +1, it has 6 O at 1.91 to 2.06 Å, where Mg had 6 O at 2.19 to 2.31 Å.", "In HSE06 some of the charge is in a band at a charge of 0, so that state is left out.", "At a charge of −1 the extra electrons spread widely from each of the search's usual starting structures that settled in PBEsol, whose conduction band lies too low. So four distorted starting structures were relaxed again at a k-point where that band lies 1.06 eV higher. None gave a settled structure with those electrons localised in the gap. A DX centre isn't ruled out.", "These further numbers aren't settled. A state at a charge of 0 isn't counted, since some of the charge is in a band. If it is counted, then by HSE06's own states, at +1 and 0, (+1/0) lies 0.73 eV inside the conduction band. The energy of so spread an electron depends on the cell. At its one k-point, the perfect crystal's lowest empty level lies 0.98 eV above the conduction-band bottom, and the electron gains up to 0.13 eV by exchange with itself.", "Another form of this crystal is 5 meV per atom lower, so this one may be unstable to a distortion that this supercell can't hold."], "on_the_method": {"known_error": "Twenty donors' levels were 0.13 eV from measured ones on average, but the eight deeper than 0.1 eV were 0.3 off and the worst 1.2."}}, "run_times": {"this_property": ["Our DFT code, r²SCAN single point (8 atoms, 96 k-points): 7 s on 4 vCPUs (Intel Xeon).", "Our DFT code, HSE06 single point with band energies (8 atoms, 144 k-points, bands at 3 k-points): 56 s on 16 vCPUs (Intel Xeon).", "Our DFT code, r²SCAN single point with band energies (8 atoms, 250 k-points, bands at 4 k-points): 12 s on 4 vCPUs (Intel Xeon).", "Our DFT code, r²SCAN DFPT Γ-point phonons, permittivity and Born charges with their ground state (8 atoms, 360 k-points, further k-points of its own for the field's response): 77 s on 16 vCPUs (Intel Xeon).", "Our DFT code, r²SCAN DFPT Γ-point phonons with their ground state (8 atoms, 1,540 k-points): 74 s on 16 vCPUs (Intel Xeon).", "pydefect, finite-size charge corrections, 10 runs: 2 to 3 s each on 4 vCPUs (AMD EPYC), summing to 27 s.", "Its runs, timed or not, include those on the perfect crystal, and the semilocal search for the defect's structures."]}}